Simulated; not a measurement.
{"subject": "A step of wet etching: the Si–O bond of Si(OH)₃–OSiH₃, attacked in water by HF, with 2 further water molecules", "context": "The cluster is a free molecule that stands for one site of SiO₂, with no lattice to hold it. The etchant is met in dilute HF. Clusters and etchants are crossed systematically, so this needn't be a workable etch, and one step's rate isn't a film's etch rate.", "cluster_smiles": "O[Si:1](O)(O)[O:2][SiH3]", "etchant_smiles": "[FH:3]", "numbered_atoms": "1 is the centre, 2 leaves it, and 3 or an atom like it attacks. Protons on N, O, S and halogens are free to move, so the names are of the starting forms.", "total_charge": 0, "method": {"search": "A learned potential (OrbMol-v2), with a correction for the solvent that we fitted to DFT, searched at random for the complexes, intermediates and saddles, with protons passing directly or by way of the other molecules. It kept only paths on which the named etchant breaks the named bond, though a water may bind the centre too, and which leave the cluster's other bonds whole. So an attack by another of the molecules, on another bond or on a capping group may be faster. Most of that search ran on a quicker network that we taught to copy the potential, which then refined the lowest. All structures are closed shells, so no path by way of radicals, or of the solid's own electrons and holes, was searched.", "structures_and_vibrations": "B3LYP-D4 in PySCF, in a C-PCM continuum of water with SMD's radii (but at least 2 Å for metals), then converged the lowest candidates, followed each saddle downhill to both its ends by relaxations in short steps, and gave the vibrations, by differences of its forces. Its basis is def2-SVP on H to F, and def2-TZVP on heavier atoms without the main groups' f functions, with diffuse functions on N, chalcogens and halogens. Every structure, vibration and energy here is from DFT or beyond. ", "energies": "Final energies are single points by PySCF, in the def2-TZVPD basis with density fitting, in SMD's continuum of water at 25 °C, with SMD18's radii for Br and I and at least 2 Å for each metal. Elements past Kr have def2's scalar-relativistic core potentials, and there is no other relativity, no spin–orbit coupling and no counterpoise correction. The second continuum is C-PCM, with 1.2 times the van der Waals radii (1.32 Å for H, and at least 2.4 Å for metals) and no surface tensions. The values in a vacuum are on the same structures. There most ions with two or more negative charges don't bind their last electrons, which only the basis holds in. CCSD(T) is a composite estimate of its basis limit in a vacuum, with ωB97M-V's solvation energy added: Hartree–Fock in quadruple zeta, MP2's correlation extrapolated from triple and quadruple zeta (both by PySCF), and Psi4's DLPNO-CCSD(T) less its local MP2 in triple zeta, with its normal cut-offs, but for a tight one on pairs and looser ones on triples. The bases are jun-cc-pV(n+d)Z for H, B to F and Al to Cl, cc-pwCVnZ for the d block, and aug-cc-pwCVnZ less its highest diffuse shell for the heavier p block, with core potentials from Cu on. The d block's outer cores and the heavier p block's d shells are correlated, and other cores are frozen. On 14 small reactions of ours, the local approximation was 0.014 eV (0.6% of their mean size) from canonical CCSD(T) on average, and at most 0.04 eV (3%), and bound every complex a little too weakly.", "charges_and_bond_orders": "Charges, Wiberg's bond orders (both in intrinsic atomic orbitals) and frontier levels are ωB97M-V's in SMD. Atoms are numbered by their lines in that point's own structure, and angles are in degrees.", "free_energies": "A free energy adds to each method's energy the zero-point and thermal terms of a rigid rotor and harmonic oscillator, with Grimme's free-rotor entropy for soft modes, at 1 mol/L. Each state is the lowest arrangement that was found for it, with no symmetry number or entropy of conformers, so values are for one bond. Changes of conformer and of hydrogen bonds, the moves of protons away from an intermediate's centre or within the reactants' and products' complexes, and a metal's uptake of water are all taken to be fast.", "barriers_and_rates": "The barrier is the largest rise in free energy along the path, from the separate reactants, their complex, or any intermediate that is reached before that rise's top. B3LYP-D4, with estimated thermal terms, judges which minima off the path are so reached. But where such a minimum seemed deep enough to raise the barrier, and its way in lay within about 30 kJ/mol of that top, ωB97M-V at 25 °C settles it for all methods. Every method's barrier is along the path that is lowest by ωB97M-V, which needn't be its own lowest. Rates are Eyring's, with no tunnelling or recrossing. The continuum is that of pure water at 25 °C at every temperature, which is a rough stand-in for a hot or concentrated bath, and its own entropy is counted in the energy. Bringing molecules together costs a gas's entropy here, so a barrier from the separate reactants probably grows too fast with temperature, by roughly 15 kJ/mol in 100 K, and these rates give no reliable activation energy."}, "known_errors": "These calculations missed their check against measurements, in every method. On 31 measured rates of molecules in water, ωB97M-V's barriers are 13 kJ/mol (17%) off on average, which is over a hundredfold in rate. It orders 49 of 53 clearly different pairs of molecules' rates rightly, but its differences are about as far off as the measured ones are large. Against 19 etch rates of Si, Ge and their compounds, each taken as one site's barrier, it's 27 kJ/mol (30%) off, and orders only 16 of 21 clear pairs rightly, so it doesn't predict selectivities. Its 22 activation energies are 30 kJ/mol (51%) too low on average. No molecule tested an oxidation, fluoride's attack on Si, or any bond of Si or Ge but Si–O, and nothing tested HfO₂, ZrO₂, a low-k film or any III–V compound but AlN. For Si–O bonds, ωB97M-V's barriers are 13 kJ/mol (19%) too high on average for four methylsiloxanes with H₃O⁺ and OH⁻, but 30 (30%) too low against six etch rates of silica. In our own tests, three new searches in place of the one, with an earlier and less thorough way of following them up, moved 102 barriers by 4 kJ/mol (6%) on average, 13 of them by over 10, and by at most 26. Converging and vibrating the structures again in a triple-zeta basis on every atom moved 21 smaller cases' barriers by 1.2 kJ/mol (1.4%) on average, and by at most 4. The forces leave out the grid's response. Adding it, on a finer grid, moved 34 structures' free energies by 0.3 kJ/mol on average (0.4% of a typical barrier), and by at most 3.", "separate_reactants": {"about": "The zero of every level is the cluster alone at 1 mol/L, and the etchant together with its waters at 1 mol/L, each in the continuum.", "cluster": {"centre": "Si2", "centre's_charge": 1.97, "centre's_neighbours": [{"atoms": "Si2–O5", "group": "O(Si), which leaves", "length_ang": 1.618, "bond_order": 0.72, "charge": -1.03, "hydrogen_bonds_accepted": 0}, {"atoms": "Si2–O1", "group": "OH", "length_ang": 1.633, "bond_order": 0.75, "charge": -0.91, "hydrogen_bonds_accepted": 0, "angle_from_the_leaving_atom": 112}, {"atoms": "Si2–O3", "group": "OH", "length_ang": 1.638, "bond_order": 0.75, "charge": -0.92, "hydrogen_bonds_accepted": 0, "angle_from_the_leaving_atom": 105}, {"atoms": "Si2–O4", "group": "OH", "length_ang": 1.633, "bond_order": 0.75, "charge": -0.91, "hydrogen_bonds_accepted": 0, "angle_from_the_leaving_atom": 112}], "highest_filled_eV": -11.136, "lowest_empty_eV": 0.59}, "etchant_with_its_waters": {"molecules": "HF + 2 H₂O", "highest_filled_eV": -11.916}}, "mechanism": "associative: the centre takes a new group, and the bond breaks afterwards", "lowest_path_found": [{"point": "the reactants' complex", "molecules": "Si₂H₆O₄ + HF + 2 H₂O", "free_energy_at_25_C_kJ_per_mol": {"ωB97M-V": 21.5, "PBE0-D3(BJ)": 16.4, "r²SCAN-D4": 14.1, "LC-ωPBE-D3(BJ)": 22.0, "CCSD(T)": 26.1, "ωB97M-V in C-PCM": 23.6}, "energy_without_thermal_terms_by_ωB97M-V_kJ_per_mol": -34.7, "centre": "Si2", "centre's_charge": 1.96, "centre's_neighbours": [{"atoms": "Si2–O5", "group": "O(Si), which leaves", "length_ang": 1.617, "bond_order": 0.72, "charge": -1.02, "hydrogen_bonds_accepted": 0}, {"atoms": "Si2–O1", "group": "OH", "length_ang": 1.625, "bond_order": 0.78, "charge": -0.93, "hydrogen_bonds_accepted": 0, "angle_from_the_leaving_atom": 110}, {"atoms": "Si2–O3", "group": "OH", "length_ang": 1.633, "bond_order": 0.76, "charge": -0.91, "hydrogen_bonds_accepted": 0, "angle_from_the_leaving_atom": 113}, {"atoms": "Si2–O4", "group": "OH", "length_ang": 1.645, "bond_order": 0.71, "charge": -0.89, "hydrogen_bonds_accepted": 1, "angle_from_the_leaving_atom": 105}]}, {"point": "saddle 1", "what": "Between the two ends of its descents, Si2–F7 forms, H16 moves from F7 to O8 and H18 moves from O8 to O9.", "unstable_mode_per_cm": "183i", "that_mode_mostly_changes": ["Si2–F7", "F7–H16"], "free_energy_at_25_C_kJ_per_mol": {"ωB97M-V": 62.0, "PBE0-D3(BJ)": 63.3, "r²SCAN-D4": 52.0, "LC-ωPBE-D3(BJ)": 67.0, "CCSD(T)": 72.3, "ωB97M-V in C-PCM": 72.8}, "energy_without_thermal_terms_by_ωB97M-V_kJ_per_mol": -3.6, "centre": "Si2", "centre's_charge": 1.91, "centre's_neighbours": [{"atoms": "Si2–O5", "group": "O(Si), which leaves", "length_ang": 1.673, "bond_order": 0.64, "charge": -1.04, "hydrogen_bonds_accepted": 0}, {"atoms": "Si2–O1", "group": "OH", "length_ang": 1.671, "bond_order": 0.68, "charge": -0.88, "hydrogen_bonds_accepted": 1, "angle_from_the_leaving_atom": 99}, {"atoms": "Si2–O3", "group": "OH", "length_ang": 1.652, "bond_order": 0.73, "charge": -0.91, "hydrogen_bonds_accepted": 0, "angle_from_the_leaving_atom": 98}, {"atoms": "Si2–O4", "group": "OH", "length_ang": 1.653, "bond_order": 0.73, "charge": -0.91, "hydrogen_bonds_accepted": 0, "angle_from_the_leaving_atom": 98}, {"atoms": "Si2–F7", "group": "F", "length_ang": 2.132, "bond_order": 0.24, "charge": -0.62, "hydrogen_bonds_accepted": 1, "angle_from_the_leaving_atom": 179}], "other_changing_bonds": [{"atoms": "F7–H16", "length_ang": 1.297, "bond_order": 0.28}, {"atoms": "O8–H16", "length_ang": 1.088, "bond_order": 0.55}, {"atoms": "O8–H18", "length_ang": 1.039, "bond_order": 0.63}, {"atoms": "O9–H18", "length_ang": 1.502, "bond_order": 0.2}]}, {"point": "intermediate 1", "what": "an adduct", "molecules": "Si₂H₆O₄F⁻ + H₃O⁺ + H₂O", "free_energy_at_25_C_kJ_per_mol": {"ωB97M-V": 51.1, "PBE0-D3(BJ)": 51.4, "r²SCAN-D4": 40.3, "LC-ωPBE-D3(BJ)": 54.1, "CCSD(T)": 59.8, "ωB97M-V in C-PCM": 61.1}, "energy_without_thermal_terms_by_ωB97M-V_kJ_per_mol": -22.3, "centre": "Si2", "centre's_charge": 1.91, "centre's_neighbours": [{"atoms": "Si2–O5", "group": "O(Si), which leaves", "length_ang": 1.787, "bond_order": 0.48, "charge": -0.97, "hydrogen_bonds_accepted": 1}, {"atoms": "Si2–O1", "group": "OH", "length_ang": 1.674, "bond_order": 0.7, "charge": -0.91, "hydrogen_bonds_accepted": 0, "angle_from_the_leaving_atom": 89}, {"atoms": "Si2–O3", "group": "OH", "length_ang": 1.692, "bond_order": 0.66, "charge": -0.88, "hydrogen_bonds_accepted": 1, "angle_from_the_leaving_atom": 90}, {"atoms": "Si2–O4", "group": "OH", "length_ang": 1.674, "bond_order": 0.7, "charge": -0.92, "hydrogen_bonds_accepted": 0, "angle_from_the_leaving_atom": 89}, {"atoms": "Si2–F7", "group": "F", "length_ang": 1.74, "bond_order": 0.49, "charge": -0.66, "hydrogen_bonds_accepted": 0, "angle_from_the_leaving_atom": 180}]}, {"point": "saddle 2", "what": "Between the two ends of its descents, H20 moves from O9 to O5.", "unstable_mode_per_cm": "417i", "that_mode_mostly_changes": ["O5–H20", "O9–H20"], "free_energy_at_25_C_kJ_per_mol": {"ωB97M-V": 44.4, "PBE0-D3(BJ)": 44.7, "r²SCAN-D4": 33.7, "LC-ωPBE-D3(BJ)": 47.1, "CCSD(T)": 53.3, "ωB97M-V in C-PCM": 51.3}, "energy_without_thermal_terms_by_ωB97M-V_kJ_per_mol": -23.2, "note": "By ωB97M-V, with the thermal terms, it lies under a neighbouring minimum, and so is no barrier from that side.", "centre": "Si2", "centre's_charge": 1.91, "centre's_neighbours": [{"atoms": "Si2–O5", "group": "O(Si), which leaves", "length_ang": 1.816, "bond_order": 0.45, "charge": -0.93, "hydrogen_bonds_accepted": 1}, {"atoms": "Si2–O1", "group": "OH", "length_ang": 1.67, "bond_order": 0.7, "charge": -0.91, "hydrogen_bonds_accepted": 0, "angle_from_the_leaving_atom": 87}, {"atoms": "Si2–O3", "group": "OH", "length_ang": 1.67, "bond_order": 0.71, "charge": -0.92, "hydrogen_bonds_accepted": 0, "angle_from_the_leaving_atom": 88}, {"atoms": "Si2–O4", "group": "OH", "length_ang": 1.687, "bond_order": 0.67, "charge": -0.89, "hydrogen_bonds_accepted": 1, "angle_from_the_leaving_atom": 89}, {"atoms": "Si2–F7", "group": "F", "length_ang": 1.725, "bond_order": 0.5, "charge": -0.65, "hydrogen_bonds_accepted": 0, "angle_from_the_leaving_atom": 179}], "other_changing_bonds": [{"atoms": "O5–H20", "length_ang": 1.256, "bond_order": 0.36}, {"atoms": "O9–H20", "length_ang": 1.164, "bond_order": 0.46}]}, {"point": "intermediate 2", "what": "an adduct", "molecules": "Si₂H₇O₄F + 2 H₂O", "free_energy_at_25_C_kJ_per_mol": {"ωB97M-V": 39.6, "PBE0-D3(BJ)": 43.5, "r²SCAN-D4": 35.3, "LC-ωPBE-D3(BJ)": 44.6, "CCSD(T)": 45.2, "ωB97M-V in C-PCM": 41.7}, "energy_without_thermal_terms_by_ωB97M-V_kJ_per_mol": -30.8, "centre": "Si2", "centre's_charge": 1.93, "centre's_neighbours": [{"atoms": "Si2–O5", "group": "OH(Si), which leaves", "length_ang": 1.887, "bond_order": 0.38, "charge": -0.85, "hydrogen_bonds_accepted": 0}, {"atoms": "Si2–O1", "group": "OH", "length_ang": 1.662, "bond_order": 0.7, "charge": -0.9, "hydrogen_bonds_accepted": 0, "angle_from_the_leaving_atom": 84}, {"atoms": "Si2–O3", "group": "OH", "length_ang": 1.675, "bond_order": 0.68, "charge": -0.89, "hydrogen_bonds_accepted": 1, "angle_from_the_leaving_atom": 87}, {"atoms": "Si2–O4", "group": "OH", "length_ang": 1.661, "bond_order": 0.72, "charge": -0.92, "hydrogen_bonds_accepted": 0, "angle_from_the_leaving_atom": 87}, {"atoms": "Si2–F7", "group": "F", "length_ang": 1.701, "bond_order": 0.52, "charge": -0.64, "hydrogen_bonds_accepted": 0, "angle_from_the_leaving_atom": 178}]}, {"point": "saddle 3", "what": "Between the two ends of its descents, Si2–O5 breaks.", "unstable_mode_per_cm": "64i", "that_mode_mostly_changes": ["Si2–O5"], "free_energy_at_25_C_kJ_per_mol": {"ωB97M-V": 38.2, "PBE0-D3(BJ)": 45.1, "r²SCAN-D4": 37.1, "LC-ωPBE-D3(BJ)": 46.1, "CCSD(T)": 43.0, "ωB97M-V in C-PCM": 42.9}, "energy_without_thermal_terms_by_ωB97M-V_kJ_per_mol": -27.6, "note": "By ωB97M-V, with the thermal terms, it lies under a neighbouring minimum, and so is no barrier from that side.", "centre": "Si2", "centre's_charge": 1.94, "centre's_neighbours": [{"atoms": "Si2–O5", "group": "OH(Si), which leaves", "length_ang": 2.145, "bond_order": 0.25, "charge": -0.86, "hydrogen_bonds_accepted": 0}, {"atoms": "Si2–O1", "group": "OH", "length_ang": 1.655, "bond_order": 0.71, "charge": -0.91, "hydrogen_bonds_accepted": 0, "angle_from_the_leaving_atom": 80}, {"atoms": "Si2–O3", "group": "OH", "length_ang": 1.637, "bond_order": 0.76, "charge": -0.93, "hydrogen_bonds_accepted": 0, "angle_from_the_leaving_atom": 88}, {"atoms": "Si2–O4", "group": "OH", "length_ang": 1.651, "bond_order": 0.73, "charge": -0.92, "hydrogen_bonds_accepted": 0, "angle_from_the_leaving_atom": 85}, {"atoms": "Si2–F7", "group": "F", "length_ang": 1.658, "bond_order": 0.55, "charge": -0.63, "hydrogen_bonds_accepted": 0, "angle_from_the_leaving_atom": 177}]}, {"point": "the products' complex", "molecules": "SiH₃O₃F + SiH₄O + 2 H₂O", "free_energy_at_25_C_kJ_per_mol": {"ωB97M-V": 13.0, "PBE0-D3(BJ)": 11.5, "r²SCAN-D4": 7.5, "LC-ωPBE-D3(BJ)": 20.7, "CCSD(T)": 12.9, "ωB97M-V in C-PCM": 17.9}, "energy_without_thermal_terms_by_ωB97M-V_kJ_per_mol": -51.3, "centre": "Si2", "centre's_charge": 2.0, "centre's_neighbours": [{"atoms": "Si2–O5", "group": "OH(Si), which leaves", "length_ang": 3.534, "bond_order": 0, "charge": -0.9, "hydrogen_bonds_accepted": 1}, {"atoms": "Si2–O1", "group": "OH", "length_ang": 1.623, "bond_order": 0.78, "charge": -0.94, "hydrogen_bonds_accepted": 0}, {"atoms": "Si2–O3", "group": "OH", "length_ang": 1.627, "bond_order": 0.76, "charge": -0.94, "hydrogen_bonds_accepted": 0}, {"atoms": "Si2–O4", "group": "OH", "length_ang": 1.627, "bond_order": 0.77, "charge": -0.94, "hydrogen_bonds_accepted": 0}, {"atoms": "Si2–F7", "group": "F", "length_ang": 1.604, "bond_order": 0.62, "charge": -0.59, "hydrogen_bonds_accepted": 0}]}], "barrier": {"at_25_C_kJ_per_mol": {"ωB97M-V": 62.0, "PBE0-D3(BJ)": 63.3, "r²SCAN-D4": 52.0, "LC-ωPBE-D3(BJ)": 67.0, "CCSD(T)": 72.3, "ωB97M-V in C-PCM": 72.8}, "range_over_the_methods_kJ_per_mol": 20.8, "that_range_as_percent_of_ωB97M-V's_barrier": 34, "by_ωB97M-V_it_runs": "from the separate reactants to saddle 1", "its_parts_by_ωB97M-V_kJ_per_mol": {"energy_in_a_vacuum": -10.9, "the_continuum": 7.2, "zero_point_energy": 10.9, "thermal_enthalpy": -4.9, "minus_T_times_entropy": 59.6}, "the_same_rise_by_the_structures'_B3LYP-D4_kJ_per_mol": 71.5}, "rates": [{"celsius": 25, "barrier_by_ωB97M-V_kJ_per_mol": 62.0, "log10_of_the_rate_per_second_with_1_mol_per_L_of_etchant": {"ωB97M-V": 1.9, "PBE0-D3(BJ)": 1.7, "r²SCAN-D4": 3.7, "LC-ωPBE-D3(BJ)": 1.1, "CCSD(T)": 0.1, "ωB97M-V in C-PCM": 0.0}, "log10_of_the_dilute_rate_constant_from_the_separate_reactants_by_ωB97M-V_L_per_mol_s": 1.9}, {"celsius": 80, "barrier_by_ωB97M-V_kJ_per_mol": 73.1, "log10_of_the_rate_per_second_with_1_mol_per_L_of_etchant": {"ωB97M-V": 2.0, "PBE0-D3(BJ)": 1.9, "r²SCAN-D4": 3.5, "LC-ωPBE-D3(BJ)": 1.3, "CCSD(T)": 0.5, "ωB97M-V in C-PCM": 0.5}}], "net_reaction": {"about": "That bond's reaction with the neutral reagent, between separate molecules in the continuum with no explicit water, each at 1 mol/L but for water, which is pure. Against eight measured equilibria, ωB97M-V's net reactions are 28 kJ/mol (109%) too favourable for the four in which HF replaces a borate's OH, and 6 (47%) off on average for the rest. Against the NBS tables (Wagman et al., J. Phys. Chem. Ref. Data 11, Suppl. 2, 1982), ωB97M-V in SMD hydrates a lone HF 14 kJ/mol (43%) too weakly, and a water 4 kJ/mol (16%) too strongly, which by itself makes the side with HF too high.", "smiles": "F + O[Si](O)(O)O[SiH3] >> O[SiH3] + O[Si](O)(O)F", "free_energy_at_25_C_kJ_per_mol": {"ωB97M-V": -29.5, "PBE0-D3(BJ)": -27.8, "r²SCAN-D4": -32.4, "LC-ωPBE-D3(BJ)": -26.5, "CCSD(T)": -28.0, "ωB97M-V in C-PCM": -26.4}, "energy_without_thermal_terms_by_ωB97M-V_kJ_per_mol": -22.8}, "other_saddles_or_held_points": {"about": "These are the structures' own B3LYP-D4 energies, with no thermal terms, above the reactants' complex. None is on the paths above.", "list": [{"between": ["intermediate 1", "an adduct"], "is_a_saddle": true, "energy_kJ_per_mol": 31.9, "changing_bonds_ang": ["O–H 1.17", "O–H 1.25"]}, {"between": ["the reactants' complex", "an adduct"], "is_a_saddle": true, "energy_kJ_per_mol": 68.8, "changing_bonds_ang": ["Si–F 2.49", "F–H 1.81", "O–H 1.08", "O–H 1.39"]}]}, "starts_in_the_search": 9632, "series": ["Si–OSiH₃, with OH or F on the centre, in which what changes is the number of F groups on the centre", "Si–OSiH₃, with OH or OSiH₃ on the centre, in which what changes is the number of OSiH₃ groups on the centre", "Si(OH)₂–OSiH₃, with OH or O⁻ on the centre, in which what changes is the number of O⁻ groups on the centre", "Si(OH)₃ bound to another Si through O, in which what changes is the group that leaves", "Si–OSiH₃, with OH or CH₃ on the centre, in which what changes is the number of CH₃ groups on the centre", "Si–OSiH₃, with OH or H on the centre, in which what changes is the number of H groups on the centre", "Si–OSiH₃, with OH or NH₂ on the centre, in which what changes is the number of NH₂ groups on the centre", "Si(OH)₃ bound to SiH₃ through a bridge, in which what changes is the bridge", "Si(OH)₃–OSiH₃ with each etchant"], "structures_ang": {"the separate cluster": ["O -1.291 1.929 0.038", "Si -0.788 0.436 0.470", "O 0.247 0.451 1.739", "O -2.203 -0.311 0.795", "O 0.019 -0.307 -0.720", "Si 1.414 -0.958 -1.309", "H -0.630 2.605 -0.171", "H -0.037 0.858 2.571", "H -2.192 -1.245 1.052", "H 2.207 0.100 -1.977", "H 2.203 -1.549 -0.201", "H 1.050 -2.008 -2.287"], "the reactants' complex": ["O -2.144 1.175 -0.193", "Si -1.565 -0.035 0.725", "O -2.662 -0.355 1.891", "O -1.328 -1.436 -0.103", "O -0.107 0.354 1.308", "Si 1.338 -0.021 2.002", "F -0.410 2.185 -1.959", "O 1.630 0.942 -1.905", "O 1.136 -1.613 -1.375", "H -1.542 1.582 -0.859", "H 1.099 -2.158 -2.176", "H -2.075 -1.850 -0.562", "H 1.514 -1.491 2.053", "H 2.418 0.589 1.192", "H 1.367 0.536 3.374", "H -3.046 0.379 2.393", "H 0.483 1.643 -1.922", "H 1.454 -0.026 -1.707", "H 0.233 -1.658 -0.985", "H 2.208 1.260 -1.193"], "saddle 1": ["O 0.231 -0.984 0.641", "Si -0.221 -0.096 -0.701", "O -0.841 1.407 -0.406", "O 0.547 -0.405 -2.132", "O -1.662 -0.873 -1.043", "Si -2.462 -1.485 -2.332", "F 1.629 0.884 -0.299", "O 2.198 1.764 1.842", "O 0.713 0.139 3.078", "H -0.356 -1.743 0.788", "H -0.180 2.084 -0.206", "H 1.443 -0.043 -2.188", "H -1.772 -2.684 -2.875", "H -3.821 -1.879 -1.884", "H -2.587 -0.479 -3.418", "H 1.958 1.399 0.846", "H 1.872 2.678 1.925", "H 1.628 1.163 2.470", "H 1.187 -0.488 3.647", "H 0.497 -0.359 2.248"], "intermediate 1": ["O -1.184 0.162 -2.265", "Si -0.405 -0.702 -1.062", "O -1.227 -1.073 0.370", "O 1.200 -1.160 -1.194", "O 0.130 0.845 -0.346", "Si -0.373 2.385 -0.694", "F -0.933 -2.205 -1.761", "O 1.671 0.587 1.578", "O 0.072 -0.955 2.742", "H -1.668 -0.384 -2.901", "H -1.699 -1.918 0.316", "H 1.312 -2.054 -1.549", "H -1.844 2.526 -0.581", "H 0.070 2.827 -2.037", "H 0.268 3.256 0.323", "H 1.059 0.718 0.708", "H 1.117 -0.083 2.163", "H 2.494 0.143 1.307", "H 0.414 -1.836 2.964", "H -0.475 -1.077 1.919"], "saddle 2": ["O -1.450 1.618 -1.307", "Si 0.059 0.972 -1.003", "O 0.744 -0.179 -2.000", "O 0.861 1.364 0.428", "O -0.783 -0.375 -0.123", "Si -2.348 -0.392 0.455", "F 0.845 2.261 -1.839", "O 2.234 -0.580 1.770", "O 0.643 -2.202 0.565", "H -1.446 2.472 -1.761", "H 1.086 -2.609 -0.199", "H 1.446 2.130 0.333", "H -2.429 -1.600 1.312", "H -3.335 -0.515 -0.640", "H -2.631 0.807 1.275", "H 1.355 0.193 -2.652", "H 1.764 0.198 1.375", "H 2.087 -0.517 2.727", "H 1.355 -1.696 1.095", "H -0.055 -1.350 0.190"], "intermediate 2": ["O -1.133 0.198 -2.227", "Si -0.407 -0.794 -1.109", "O -1.195 -1.113 0.334", "O 1.198 -1.203 -1.231", "O 0.180 0.823 -0.334", "Si -0.386 2.383 -0.670", "F -0.963 -2.224 -1.843", "O 1.792 0.624 1.588", "O -0.017 -0.918 2.826", "H -1.678 -0.244 -2.893", "H -1.692 -1.945 0.323", "H 1.351 -2.088 -1.594", "H -1.854 2.430 -0.525", "H 0.048 2.816 -2.012", "H 0.257 3.225 0.364", "H 0.884 0.735 0.436", "H 1.262 0.015 2.170", "H 2.588 0.128 1.341", "H 0.250 -1.810 3.096", "H -0.484 -1.038 1.964"], "saddle 3": ["O -2.097 0.837 -1.116", "Si -1.857 -0.115 0.217", "O -1.088 -1.548 0.038", "O -1.918 0.583 1.712", "O 0.064 0.829 0.069", "Si 0.606 1.751 -1.223", "F -3.380 -0.762 0.309", "O 1.863 -0.159 1.660", "O 1.631 -2.073 -0.286", "H -2.972 0.769 -1.526", "H -0.119 -1.605 -0.107", "H -1.177 1.161 1.941", "H 2.035 2.036 -0.943", "H 0.496 0.995 -2.489", "H -0.147 3.019 -1.297", "H 2.069 -1.781 -1.101", "H 1.931 -0.982 1.122", "H 0.756 0.505 0.736", "H 1.490 -0.436 2.511", "H 1.815 -3.024 -0.226"], "the products' complex": ["O -1.300 -0.357 -1.843", "Si -1.678 1.105 -1.246", "O -0.423 2.141 -1.251", "O -2.439 1.026 0.190", "O 1.364 1.137 0.552", "Si 2.705 0.278 0.075", "F -2.733 1.749 -2.269", "O -0.483 -2.209 -0.017", "O -0.613 -0.185 1.827", "H -1.020 -1.074 -1.219", "H 0.315 1.901 -0.638", "H -1.916 0.633 0.931", "H 2.314 -1.046 -0.471", "H 3.633 0.073 1.215", "H 3.360 1.092 -0.973", "H -0.654 -0.376 2.776", "H -1.007 -3.024 0.039", "H 0.427 -2.500 -0.193", "H 0.716 0.686 1.156", "H -0.568 -1.053 1.360"]}, "run_times": ["search by a learned potential (OrbMol-v2) plus a model of solvation, 3 runs (8 to 20 atoms): 74 to 1,561 s each on 16 vCPUs (AMD EPYC, Intel Xeon).", "convergence of saddles, with the descents to their ends, by B3LYP-D4 in C-PCM water, in PySCF, 5 runs (20 atoms): 299 to 820 s each on 8 vCPUs (AMD EPYC, Intel Xeon).", "relaxation of the lowest candidates by B3LYP-D4 in C-PCM water, in PySCF, 4 runs (20 atoms): 206 to 299 s each on 8 vCPUs (AMD EPYC).", "vibrations by B3LYP-D4 in C-PCM water, in PySCF, 7 runs (20 atoms): 245 to 435 s each on 16 vCPUs (AMD EPYC, Intel Xeon).", "def2-TZVPD single points in PySCF, in four functionals in SMD water, and in ωB97M-V also in C-PCM and a vacuum, 14 runs (2 to 20 atoms): 11 to 576 s each on 4 vCPUs (AMD EPYC, Intel Xeon).", "relaxation of the lowest candidates by B3LYP-D4 in C-PCM water, in PySCF, 5 runs (2 to 12 atoms): 12 to 195 s each on 4 vCPUs (AMD EPYC).", "vibrations by B3LYP-D4 in C-PCM water, in PySCF, 5 runs (2 to 12 atoms): 7 to 177 s each on 4 vCPUs (AMD EPYC).", "search by a learned potential (OrbMol-v2) plus a model of solvation, 3 runs (2 to 8 atoms): 11 to 142 s each on 4 vCPUs (AMD EPYC)."]}